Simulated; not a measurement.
{"formula": "C30H24N6", "space_group": "P-1", "property": "electric field gradients and quadrupole couplings", "method": {"name": "r²SCAN+rVV10", "program": "dft", "known_error": "In our tests on 74 crystals, 83 quadrupole couplings of various elements lay typically 10% from the measured ones, and within 25% four times in five, though small ones can be far off."}, "notes": ["The gradients are for atoms at rest. Vzz is the tensor's principal value of largest size. A coupling is the size of eQVzz/h, for the isotope's tabulated quadrupole moment Q (Stone, IAEA, INDC(NDS)-0833, 2021). A site's number counts its element's sites in the structure's order.", "Our tests had no ²H, and no ¹⁴N in a molecule. Where water or a CH₃, NH₃ or NH₄ group turns, a measured coupling is an average, and can be far smaller."], "caution": "Some of these results are doubtful; see the notes after them.", "structure": {"cell": {"a": 4.908, "b": 10.481, "c": 12.259, "alpha": 81.29, "beta": 83.15, "gamma": 84}, "sites": [["C", "2i", 0.022, 0.3466, 0.1578], ["C", "2i", 0.037, 0.7524, 0.1258], ["C", "2i", 0.0507, 0.675, 0.322], ["C", "2i", 0.0794, 0.2427, 0.7633], ["C", "2i", 0.0849, 0.0307, 0.5247], ["C", "2i", 0.2029, 0.5852, 0.7861], ["C", "2i", 0.2393, 0.0856, 0.5684], ["C", "2i", 0.2388, 0.6193, 0.6695], ["C", "2i", 0.2669, 0.6707, 0.103], ["C", "2i", 0.2479, 0.9457, 0.8486], ["C", "2i", 0.2791, 0.5929, 0.2979], ["C", "2i", 0.3667, 0.4921, 0.8465], ["C", "2i", 0.3967, 0.5878, 0.1874], ["C", "2i", 0.4126, 0.1538, 0.624], ["C", "2i", 0.4166, 0.0624, 0.8233], ["H", "2i", 0.0238, 0.3228, 0.5917], ["H", "2i", 0.0545, 0.1879, 0.9425], ["H", "2i", 0.0381, 0.9724, 0.8836], ["H", "2i", 0.2358, 0.9037, 0.7733], ["H", "2i", 0.3036, 0.4779, 0.9352], ["H", "2i", 0.3558, 0.6707, 0.0176], ["H", "2i", 0.3452, 0.8713, 0.9074], ["H", "2i", 0.3698, 0.5335, 0.3668], ["H", "2i", 0.431, 0.1052, 0.8981], ["H", "2i", 0.4395, 0.2503, 0.578], ["H", "2i", 0.3725, 0.9669, 0.2085], ["H", "2i", 0.3803, 0.8958, 0.3768], ["N", "2i", 0.2046, 0.2903, 0.1112], ["N", "2i", 0.265, 0.6469, 0.5739], ["N", "2i", 0.3081, 0.163, 0.7395]], "relaxed_in": "r²SCAN+rVV10", "starting_structure": "a measured one from the Crystallography Open Database"}, "values": {"sites": {"C1": {"Vzz_1e21_V_per_m2": -3.43, "asymmetry": 0.05}, "C2": {"Vzz_1e21_V_per_m2": 1.99, "asymmetry": 0.5}, "C3": {"Vzz_1e21_V_per_m2": 2.22, "asymmetry": 0.51}, "C4": {"Vzz_1e21_V_per_m2": -2.91, "asymmetry": 0.9}, "C5": {"Vzz_1e21_V_per_m2": -1.38, "asymmetry": 0.47}, "C6": {"Vzz_1e21_V_per_m2": 1.9, "asymmetry": 0.65}, "C7": {"Vzz_1e21_V_per_m2": -2.34, "asymmetry": 0.04}, "C8": {"Vzz_1e21_V_per_m2": -3.37, "asymmetry": 0.05}, "C9": {"Vzz_1e21_V_per_m2": 3.45, "asymmetry": 0.19}, "C10": {"Vzz_1e21_V_per_m2": 0.75, "asymmetry": 0.35}, "C11": {"Vzz_1e21_V_per_m2": 3.47, "asymmetry": 0.16}, "C12": {"Vzz_1e21_V_per_m2": 3.96, "asymmetry": 0.14}, "C13": {"Vzz_1e21_V_per_m2": 1.7, "asymmetry": 0.49}, "C14": {"Vzz_1e21_V_per_m2": 2.89, "asymmetry": 0.82}, "C15": {"Vzz_1e21_V_per_m2": 3.14, "asymmetry": 0.25}, "H1": {"Vzz_1e21_V_per_m2": 2.88, "asymmetry": 0.09, "isotope": "2H", "quadrupole_coupling_size_MHz": 0.199, "highest_NQR_line_MHz": 0.154}, "H2": {"Vzz_1e21_V_per_m2": 2.92, "asymmetry": 0.09, "isotope": "2H", "quadrupole_coupling_size_MHz": 0.202, "highest_NQR_line_MHz": 0.156}, "H3": {"Vzz_1e21_V_per_m2": 2.81, "asymmetry": 0.02, "isotope": "2H", "quadrupole_coupling_size_MHz": 0.195, "highest_NQR_line_MHz": 0.147}, "H4": {"Vzz_1e21_V_per_m2": 2.79, "asymmetry": 0.03, "isotope": "2H", "quadrupole_coupling_size_MHz": 0.193, "highest_NQR_line_MHz": 0.146}, "H5": {"Vzz_1e21_V_per_m2": 2.74, "asymmetry": 0.08, "isotope": "2H", "quadrupole_coupling_size_MHz": 0.189, "highest_NQR_line_MHz": 0.146}, "H6": {"Vzz_1e21_V_per_m2": 2.79, "asymmetry": 0.07, "isotope": "2H", "quadrupole_coupling_size_MHz": 0.193, "highest_NQR_line_MHz": 0.148}, "H7": {"Vzz_1e21_V_per_m2": 2.8, "asymmetry": 0.04, "isotope": "2H", "quadrupole_coupling_size_MHz": 0.194, "highest_NQR_line_MHz": 0.147}, "H8": {"Vzz_1e21_V_per_m2": 2.83, "asymmetry": 0.06, "isotope": "2H", "quadrupole_coupling_size_MHz": 0.196, "highest_NQR_line_MHz": 0.15}, "H9": {"Vzz_1e21_V_per_m2": 2.7, "asymmetry": 0.06, "isotope": "2H", "quadrupole_coupling_size_MHz": 0.186, "highest_NQR_line_MHz": 0.143}, "H10": {"Vzz_1e21_V_per_m2": 2.59, "asymmetry": 0.05, "isotope": "2H", "quadrupole_coupling_size_MHz": 0.179, "highest_NQR_line_MHz": 0.137}, "H11": {"Vzz_1e21_V_per_m2": 2.71, "asymmetry": 0.08, "isotope": "2H", "quadrupole_coupling_size_MHz": 0.187, "highest_NQR_line_MHz": 0.144}, "H12": {"Vzz_1e21_V_per_m2": 2.67, "asymmetry": 0.08, "isotope": "2H", "quadrupole_coupling_size_MHz": 0.184, "highest_NQR_line_MHz": 0.142}, "N1": {"Vzz_1e21_V_per_m2": -7.49, "asymmetry": 0.45, "Vzz_axis": "towards a neighbouring C", "isotope": "14N", "quadrupole_coupling_size_MHz": 3.7, "highest_NQR_line_MHz": 3.19}, "N2": {"Vzz_1e21_V_per_m2": -7.82, "asymmetry": 0.28, "Vzz_axis": "towards a neighbouring C", "isotope": "14N", "quadrupole_coupling_size_MHz": 3.86, "highest_NQR_line_MHz": 3.17}, "N3": {"Vzz_1e21_V_per_m2": -9.62, "asymmetry": 0.1, "Vzz_axis": "at 84° to its shortest bond (to C)", "isotope": "14N", "quadrupole_coupling_size_MHz": 4.75, "highest_NQR_line_MHz": 3.68}}}, "ground_state": {"method": "r²SCAN+rVV10", "program": "dft", "energy_above_hull_meV_per_atom": 307, "magnetic_order": "none"}, "notes_on_the_results": {"notes": ["By Löwdin's projections, N1's p orbital along the axis of Vzz holds 1.49 electrons, and the two across it 1.13 each on average; N2's p orbital along the axis of Vzz holds 1.49 electrons, and the two across it 1.11 each on average; N3's p orbital along the axis of Vzz holds 1.59 electrons, and the two across it 1.16 each on average. These counts move charge from anions to cations, so they compare only between sites with like neighbours, and to about 0.03 electron. In our tests such counts followed large changes of a gradient, but not always those of about 10%.", "Where the asymmetry is near 1, Vzz's sign and axis say little.", "The remaining notes are on the crystal's structure and ground state.", "Its volume ends 6% smaller than in the measured structure from which it began. The calculation leaves out thermal and zero-point expansion.", "In our tests on crystals of molecules, so narrow a gap in r²SCAN+rVV10 was typically 25 to 40% narrower than HSE06's, which may itself be too narrow."]}, "run_times": {"this_property": ["r²SCAN+rVV10 single point with electric field gradients (60 atoms, 72 k-points): 45 s on 16 vCPUs (Intel Xeon).", "r²SCAN+rVV10 single point (60 atoms, 72 k-points): 55 s on 16 vCPUs (Intel Xeon).", "Together these used 27 vCPU-minutes."]}}